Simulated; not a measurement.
{"formula": "VFe2Ni6", "space_group": "C2/m", "property": "plasma frequency and Fermi velocity", "method": {"name": "r²SCAN", "program": "The DFT code and BoltzTraP2 26.3.1", "known_error": "In our tests on 28 metals, its plasma frequencies missed the measured ones by 13% in the median and were mostly too high, most of all in the magnets Fe and FeSn, at 1.7 and 2.6 times the measured."}, "notes": ["BoltzTraP2 interpolated the bands from 1593 irreducible k-points. The sums over the Fermi surface are at 300 K, without spin–orbit coupling. The plasma frequency is Drude's, unscreened. All electrons are taken to have one mean free path λ, which isn't calculated. Correlations that make electrons heavier are left out.", "These are the figures of the magnetic order that is given, and can change much with that order.", "The remaining notes are on the crystal's structure and ground state.", "r²SCAN puts the magnetic metals Cr, Fe and Co too low in energy beside many of their compounds, so one that has been made can seem unstable, most of all where that element is among its competing phases.", "r²SCAN can give a metal moments that are too large, or that the real one lacks, and can choose the wrong order."], "values": {"plasma_frequency_eV": 3.62, "rms_fermi_velocity_1e5_m_per_s": 2.73, "resistivity_times_mean_free_path_1e-16_ohm_m2": 12.0, "lowest_plasma_frequency_eV": 2.98, "highest_plasma_frequency_eV": 3.95, "resistivity_times_mean_free_path_along_best_axis_1e-16_ohm_m2": 9.63, "resistivity_times_mean_free_path_along_worst_axis_1e-16_ohm_m2": 16.6, "spin_polarisation_of_current_percent": 38}, "structure": {"cell": {"a": 7.969, "b": 3.524, "c": 7.507, "beta": 109.04}, "sites": [["V", "2a", 0, 0, 0], ["Fe", "4i", 0.3276, 0, 0.7704], ["Ni", "4i", 0.0009, 0, 0.6666], ["Ni", "4i", 0.3347, 0, 0.1118], ["Ni", "4i", 0.3356, 0, 0.4475]], "relaxed_in": "r²SCAN", "starting_structure": "a calculated one from the Alexandria database"}, "ground_state": {"method": "r²SCAN", "program": "dft", "energy_above_hull_meV_per_atom": 71, "magnetic_order": "ferrimagnetic"}, "notes_on_the_results": {"notes": ["The plasma frequency is 3.95 eV along b, 3.85 at 4° from the normal to the bc plane and 2.98 at 4° from c, with a root mean square of 3.62.", "The resistivity times λ is 9.63 × 10⁻¹⁶ Ω m² along b, 11.7 normal to the bc plane and 16.6 along c, with a harmonic mean of 12.0.", "The mean plasma frequency is 3.00 eV for the majority spin and 2.01 eV for the minority spin, which add in squares. In these sums the two spins have 0.24 and 0.50 states per eV and atom, with root-mean-square velocities of 4.01 and 1.84 × 10⁵ m/s. With one relaxation time, the current's spin polarisation is 38%, in favour of the majority spin."]}, "run_times": {"this_property": ["r²SCAN single point with band energies, 9 runs (9 atoms, 980 k-points, spin-polarised): from 27 s (bands at 221 k-points) to 35 s (bands at 320 k-points) on 16 vCPUs (AMD EPYC), summing to 4.8 min.", "BoltzTraP2, band interpolation and Boltzmann transport, 3 runs (9 atoms, 15 bands): from 8 s (221 irreducible k-points) to 21 s (1,593 irreducible k-points) on 4 vCPUs (AMD EPYC), summing to 39 s.", "Together these used 79 vCPU-minutes."]}}